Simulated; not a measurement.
{"material": "Pnma YScO₃(110) on P4/mmm TiAl(101)", "what": "A dielectric film's permittivity, and the inverse capacitance of its ideal interface, calculated in r²SCAN+rVV10", "check_against_measurements": "The interface capacitance from this method failed its check against measurements, so it is only an ideal, abrupt interface's and shouldn't be taken for a real device's. On six measured capacitors it did worse than guessing, being about 60 m²/F too low for two of amorphous Al₂O₃, for which sapphire stood in, and from 7 too low to 9 too high for the others. The permittivities were far better than guessing, but also missed the bars that were set beforehand: the static one through a few crystals with soft modes, and the electronic one narrowly.", "cell": {"method": "Both lattices are from r²SCAN+rVV10 in VASP, and the electrode is strained to fit the film. This is the pair's smallest fit, whose faces needn't be those that would grow. The learned potential PET-MAD, with D3's dispersion, relaxed 32 placings and chose the endings and how the two lie. r²SCAN+rVV10 in our DFT code then relaxed the stack to 0.01 eV/Å, within any symmetry that it nearly had, and with the electrode's last 3 Å held where that potential left it. The DFT runs have no spin. It wasn't searched for unstable modes, and nothing tests whether the two would react.", "film": {"bulk_lattice_lengths_A": [5.715, 7.888, 5.417], "atoms": 100, "thickness_between_outer_atoms_A": 23.6, "plane_at_the_interface_before_relaxing": "2 O"}, "electrode": {"bulk_lattice_lengths_A": [2.806, 2.806, 4.061], "atoms": 40, "thickness_between_outer_atoms_A": 10.0, "plane_at_the_interface_before_relaxing": "4 Ti and 4 Al", "strain_in_the_plane": "−1.3% and −3.5%"}, "shortest_distance_across": "1.90 Å, from the electrode's Ti to the film's O"}, "definitions": "The permittivity is along the film's normal. For a film of thickness t, 1/C per area is t/(ε ε₀) plus this one interface's inverse capacitance, and a capacitor's other interface adds its own. t counts from where the film would begin if all its atoms had the density of its middle, and each Å by which that plane is moved into the film adds 11.29/ε m²/F. A negative value only means that the film acts thinner than t. The added oxide thickness is the same quantity in Å of SiO₂. The electrode's imperfect screening is included. A small part of that, the Fermi level's rise within its bands, was worked out from its levels outside the program. Here t counts from 1.15 Å above the electrode's highest atom. Our DFT code's own output counts t from the input's dielectric_boundary, midway between the two sides, and lacks that small part, so it prints another value.", "with_relaxed_ions": {"method": "r²SCAN+rVV10, on 5×3 k-points with 0.15 eV of Gaussian smearing. A charged sheet over the film draws in 3×10¹² electrons per cm², and the values come from a straight line through the potential's change in the film. The ions relax in its field, at 0 K, with the film free along its normal and in shear but clamped in its plane. Constant forces cancel those that the first relaxation left.", "program": "Our DFT code (PAW, 500 eV)", "known_error": "The permittivity was a median of 4% from measurements at room temperature, on 39 crystals, but four of the five measured above 30 came out 18 to 110% too high. The inverse capacitance failed its check, and in trials on about 40 stacks a thicker film, a tighter relaxation or an electrode's finer k-mesh moved it by up to 0.8 m²/F, but for one that then fell into another structure.", "warnings": ["Some of these results are doubtful; see the notes after them."], "errors_from_the_lines_bend_and_any_leak_alone": {"permittivity": 0.5, "inverse_capacitance_m2_per_F": 0.1}, "static_permittivity": 24.1, "inverse_interface_capacitance_m2_per_F": 0.3, "added_oxide_thickness_A": 0.1, "notes_on_the_results": {"warnings": ["The gate stack's results may be inaccurate because the permittivity varies by 1.9% near the middle of the film. Use a thicker film of one material."]}}, "with_frozen_ions": {"method": "r²SCAN+rVV10, on 5×3 k-points with 0.15 eV of Gaussian smearing. A charged sheet over the film draws in 3×10¹² electrons per cm², and the values come from a straight line through the potential's change in the film. The ions are frozen.", "program": "Our DFT code (PAW, 500 eV)", "known_error": "The permittivity was 5% too high on average, against 36 measured crystals. This inverse capacitance wasn't compared with measurements. A k-mesh twice as fine moved it by up to 0.3 m²/F on ten electrodes. VASP repeated it within 0.5 on five of the six stacks that had a value in both codes.", "errors_from_the_lines_bend_and_any_leak_alone": {"permittivity": 0.008, "inverse_capacitance_m2_per_F": 0.06}, "electronic_permittivity": 4.36, "inverse_interface_capacitance_m2_per_F": -1.4, "added_oxide_thickness_A": -0.5}, "bulk_crystal": {"method": "The dielectric response of the film's bulk crystal in r²SCAN+rVV10, along the film's normal, at 0 K and in a fixed cell", "program": "our DFT code", "known_error": "Against measurements, the electronic value was 5% too high on average (41 crystals). The static one was a median of 5% off (43), but up to 60% too high where a mode is soft, and over three times too high in rutile.", "warnings": ["Some of these results are doubtful; see the notes after them."], "pressure_at_this_lattice_GPa": -0.9, "static_permittivity": 24.8, "electronic_permittivity": 4.36, "notes_on_the_results": {"warnings": ["The static dielectric tensor may be off by 0.1% because a polar mode is soft. Rerun with .accuracy('high') and without any SCF tolerance, then compare the two tensors."]}}, "structure": {"about": "As relaxed above. The first 100 atoms are the film's.", "cell_in_the_plane_A": [[5.417, 0.0], [0.0, 9.741]], "symbols": "O O Y O Sc Sc O Y O O O O Y O Sc Sc O Y O O O O Y O Sc Sc O Y O O O O Y O Sc Sc O Y O O O O Y O Sc Sc O Y O O O O Y O Sc Sc O Y O O O O Y O Sc Sc O Y O O O O Y O Sc Sc O Y O O O O Y O Sc Sc O Y O O O O Y O Sc Sc O Y O O Ti Al Ti Al Ti Al Ti Al Ti Al Ti Al Ti Al Ti Al Ti Al Ti Al Ti Al Ti Al Ti Al Ti Al Ti Al Ti Al Ti Al Ti Al Ti Al Ti Al", "positions_A": "0.65 8.97 40.38; 3.39 0.90 39.87; 2.62 8.60 39.85; 3.85 6.60 39.71; 2.52 5.44 38.89; 5.21 0.42 39.15; 1.30 3.87 38.67; 2.63 2.12 38.18; 1.75 7.15 38.19; 4.21 8.84 37.93; 1.50 0.24 37.82; 4.74 1.94 37.67; 5.04 6.83 37.79; 3.78 4.80 37.48; 0.09 3.69 36.93; 2.55 8.55 36.72; 1.66 2.62 36.17; 0.02 0.68 35.91; 0.71 5.50 36.04; 3.68 7.06 35.76; 0.97 8.40 35.47; 3.32 0.22 35.37; 2.81 5.00 35.37; 4.36 3.08 35.13; 2.66 2.00 34.47; -0.03 6.86 34.55; 0.95 1.00 33.87; 2.54 8.69 33.59; 1.97 3.81 33.60; 4.34 5.40 33.44; 1.62 6.65 33.30; 4.66 8.27 33.09; 5.29 3.36 33.08; 3.68 1.40 32.75; -0.07 0.33 32.17; 2.68 5.21 32.20; 1.60 8.98 31.59; 0.07 7.00 31.34; 0.64 2.12 31.28; 3.69 3.75 31.09; 1.00 4.98 30.99; 3.37 6.62 30.79; 2.76 1.73 30.72; 4.32 9.50 30.45; 2.66 8.40 29.87; -0.05 3.53 29.89; 1.00 7.31 29.31; 2.55 5.33 29.04; 1.96 0.44 28.97; 4.34 2.09 28.76; 1.63 3.30 28.69; 4.67 4.94 28.48; 5.26 0.06 28.41; 3.70 7.82 28.16; -0.04 6.73 27.59; 2.65 1.85 27.56; 1.62 5.64 27.01; 0.04 3.66 26.73; 0.65 8.51 26.67; 3.69 0.40 26.45; 0.97 1.63 26.36; 3.35 3.26 26.15; 2.77 8.11 26.13; 4.32 6.11 25.88; 2.64 5.05 25.29; -0.05 0.18 25.23; 0.97 3.98 24.70; 2.57 2.00 24.38; 1.95 6.84 24.38; 4.31 8.44 24.21; 1.62 9.72 24.02; 4.68 1.58 23.81; 5.25 6.42 23.88; 3.69 4.43 23.57; -0.04 3.38 22.96; 2.67 8.26 22.96; 1.66 2.34 22.35; 0.10 0.39 21.99; 0.65 5.19 22.09; 3.68 6.76 21.90; 0.98 8.08 21.70; 3.38 9.66 21.54; 2.76 4.72 21.56; 4.38 2.85 21.23; 2.75 1.71 20.57; 5.32 6.58 20.72; 1.08 0.65 19.93; 2.46 8.41 19.80; 1.98 3.47 19.78; 4.31 5.12 19.51; 1.60 6.32 19.48; 4.58 8.00 19.26; 5.32 3.09 19.14; 3.97 1.30 19.01; 5.23 9.71 18.23; 2.53 4.87 18.42; 1.52 8.55 17.84; 5.38 6.58 17.71; 0.82 4.47 17.34; 3.57 5.35 16.74; 4.78 5.55 6.13; 0.72 7.97 6.00; 4.78 8.84 8.44; 0.72 6.41 8.41; 4.78 7.24 10.69; 0.72 4.82 10.74; 4.77 5.70 13.05; 0.71 8.16 12.97; 4.75 9.01 15.21; 0.80 6.68 15.02; 4.78 0.68 6.13; 0.72 3.10 6.00; 4.78 3.97 8.44; 0.72 1.54 8.41; 4.79 2.41 10.78; 0.73 9.72 10.75; 4.78 0.87 13.08; 0.74 3.24 13.22; 4.83 4.14 15.59; 0.70 1.64 15.57; 2.07 5.55 6.13; 3.43 7.97 6.00; 2.07 8.84 8.44; 3.43 6.41 8.41; 2.08 7.27 10.73; 3.43 4.82 10.73; 2.10 5.62 12.97; 3.40 8.12 13.04; 1.99 8.96 16.05; 3.41 6.63 15.33; 2.07 0.68 6.13; 3.43 3.10 6.00; 2.07 3.97 8.44; 3.43 1.54 8.41; 2.08 2.42 10.84; 3.43 9.71 10.77; 2.08 0.78 13.23; 3.43 3.24 13.23; 2.06 4.19 15.54; 3.44 1.70 15.66"}, "run_times": ["structure search with the learned potential PET-MAD and D3 (140 atoms): 270 s on 16 vCPUs (AMD EPYC).", "r²SCAN+rVV10 relaxation of the stack in our DFT code (140 atoms): 847 s on 16 vCPUs (AMD EPYC).", "r²SCAN+rVV10 gating of the stack with frozen ions in our DFT code (140 atoms): 494 s on 32 vCPUs (AMD EPYC).", "r²SCAN+rVV10 gating of the stack with relaxed ions in our DFT code (140 atoms): 2,666 s on 60 vCPUs (Intel Xeon).", "r²SCAN+rVV10 dielectric response of the bulk crystal in our DFT code (20 atoms): 73 s on 16 vCPUs (AMD EPYC)."]}